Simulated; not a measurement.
{"formula": "Fe5B2P", "space_group": "I4/mcm", "property": "Raman spectrum", "method": {"name": "harmonic modes at Γ, from force constants by displacements in r²SCAN", "program": "The DFT code, with our own scripts for the modes and their symmetries", "known_error": "In our tests on 8 metals, half of 23 measured Raman lines were met within 2.1%, but three were 13 to 15% off."}, "notes": ["Only a few kinds of bond are examined in naming a mode's motion, so it may also stretch others.", "The lines' areas aren't calculated.", "Scattering by magnons is left out.", "The k-points can move a metal's low modes far: in our tests a denser mesh raised one by half in one metal, and made a large imaginary one real in another.", "The remaining notes are on the crystal's structure and ground state.", "r²SCAN can give a metal moments that are too large, or that the real one lacks, and can choose the wrong order."], "caution": "Some of these results are doubtful; see the notes after them.", "values": {"lines_allowed_by_symmetry": 13, "strongest_line_cm-1": null, "strongest_line_percent_of_area": null, "strongest_line_efficiency_1e-9_per_cm_per_sr": null, "total_efficiency_1e-9_per_cm_per_sr": null, "lines": [{"frequency_cm-1": 168, "symmetry": "Eg", "kinetic_energy_and_motion": "Fe 98%"}, {"frequency_cm-1": 186, "symmetry": "B1g", "kinetic_energy_and_motion": "Fe 99%"}, {"frequency_cm-1": 202, "symmetry": "B2g", "kinetic_energy_and_motion": "Fe 100%"}, {"frequency_cm-1": 204, "symmetry": "A1g", "kinetic_energy_and_motion": "Fe 99%"}, {"frequency_cm-1": 204, "symmetry": "Eg", "kinetic_energy_and_motion": "Fe 78%, P 21%"}, {"frequency_cm-1": 228, "symmetry": "Eg", "kinetic_energy_and_motion": "Fe 94%"}, {"frequency_cm-1": 274, "symmetry": "B2g", "kinetic_energy_and_motion": "Fe 99%"}, {"frequency_cm-1": 296, "symmetry": "A1g", "kinetic_energy_and_motion": "Fe 99%"}, {"frequency_cm-1": 358, "symmetry": "Eg", "kinetic_energy_and_motion": "P 71%, Fe 29%"}, {"frequency_cm-1": 518, "symmetry": "Eg", "kinetic_energy_and_motion": "B 98%; turns B₂ groups"}, {"frequency_cm-1": 565, "symmetry": "B1g", "kinetic_energy_and_motion": "B 99%; turns B₂ groups"}, {"frequency_cm-1": 686, "symmetry": "B2g", "kinetic_energy_and_motion": "B 99%; stretches B–B"}, {"frequency_cm-1": 687, "symmetry": "A1g", "kinetic_energy_and_motion": "B 99%; stretches B–B"}], "optical_modes_by_where_symmetry_allows_them": {"Raman": "3A1g + 2B1g + 3B2g + 5Eg", "infrared": "4A2u + 7Eu", "neither Raman nor infrared": "2A1u + 3A2g + 3B1u + B2u"}}, "structure": {"cell": {"a": 5.491, "c": 10.279}, "sites": [["Fe", "4c", 0, 0, 0], ["Fe", "16l", 0.1705, 0.6705, 0.1389], ["B", "8h", 0.3837, 0.8837, 0], ["P", "4a", 0, 0, 0.25]], "relaxed_in": "r²SCAN", "starting_structure": "a measured one from the Crystallography Open Database"}, "ground_state": {"method": "r²SCAN", "program": "dft", "energy_above_hull_meV_per_atom": 0, "magnetic_order": "ferromagnetic"}, "notes_on_the_results": {"notes": ["In r²SCAN the crystal has no gap, so any laser would be in resonance.", "A separate calculation of its harmonic spectrum, by frozen waves, found no imaginary mode at its own wavevectors."]}, "run_times": {"this_property": ["r²SCAN finite-difference Γ-point phonons with their ground state (16 atoms, 600 k-points, spin-polarised): 15 min on 16 vCPUs (AMD EPYC)."]}}